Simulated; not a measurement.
{"formula": "MgAu4Al3", "space_group": "I4/mmm", "property": "relaxed structure and formation energy", "method": {"name": "r²SCAN", "program": "our DFT code", "known_error": "On alloys and other crystals with few anions or none in our tests, it missed measured formation enthalpies by 0.05 eV per atom and volumes by 1.5% on average. Its competing phases and elements may have used any of our builds. Put on one zero, their energies agreed within 0.13 meV per atom in nine of ten, but about one magnetic run in fifty ended in another state."}, "notes": ["A learned potential took the relaxation's first steps, and DFT finished it. No distortion of lower symmetry was looked for, except any that an order of spins or orbitals brings, so the crystal may be unstable against one.", "The values with spin–orbit coupling rest on a further run, with no atom moved. All the others leave it out. In our tests on six compounds, our DFT code and VASP differed by 0.01 eV per atom on average in the coupling's effect on the formation energy.", "The hull is built from a list of measured and predicted phases of these elements, in the same method. Most of those were relaxed by a learned potential and then loosely by DFT, which in a few left the potential's cell as it was.", "In our tests the cohesive energies of 22 transition metals missed by 0.4 eV per atom on average, and a compound carries its elements' errors in proportion.", "The states at the Fermi level are averaged over about 0.1 eV.", "A label such as Al1 counts that element's sites, in the structure's order.", "The formation energy is relative to hcp Mg, fcc Au and fcc Al.", "Our list of phases has no other structure of this formula, so none was compared."], "values": {"formation_energy_eV_per_atom": -0.368, "energy_above_hull_meV_per_atom": 102, "cohesive_energy_eV_per_atom": 3.64, "band_gap_eV": 0.0, "states_at_fermi_level_per_eV_per_atom": 0.25, "unenhanced_sommerfeld_coefficient_mJ_per_K2_per_mol_of_atoms": 0.59, "density_g_per_cm3": 11.33, "volume_Å3_per_atom": 16.36, "magnetic_order": "none", "formation_energy_with_spin_orbit_eV_per_atom": -0.389, "band_gap_with_spin_orbit_eV": 0.0, "states_at_fermi_level_with_spin_orbit_per_eV_per_atom": 0.26, "dimensions_of_bonding": 3, "is_polar": false, "nearest_neighbours_Å": {"Au–Al": 2.73, "Mg–Au": 2.81}, "neighbours": {"Mg": "8 Au at 2.81 Å and 4 Al at 3.16 Å", "Au": "6 Al (2 at 2.73, 2 at 2.74 and 2 at 2.81 Å), 2 Mg at 2.81 Å and 5 Au at 3.16 Å", "Al1": "8 Au at 2.81 Å and 4 Mg at 3.16 Å", "Al2": "8 Au (4 at 2.73 and 4 at 2.74 Å) and 4 Al at 3.16 Å"}, "lowest_mixture_of_other_formulas": [{"formula": "MgAu2Al", "space_group": "P6_3/mmc", "share_of_atoms": 0.5, "formation_energy_eV_per_atom": -0.532, "structure_is_by_analogy": true}, {"formula": "Au7Al4", "space_group": "P2_1/m", "share_of_atoms": 0.275, "formation_energy_eV_per_atom": -0.349, "structure_is_from": "our own calculations"}, {"formula": "AuAl2", "space_group": "Fm-3m", "share_of_atoms": 0.225, "formation_energy_eV_per_atom": -0.483, "structure_is_from": "the Materials Project"}], "energy_above_that_mixture_meV_per_atom": 102}, "structure": {"cell": {"a": 4.466, "c": 13.126}, "sites": [["Mg", "2a", 0, 0, 0], ["Au", "8g", 0, 0.5, 0.1294], ["Al", "2b", 0, 0, 0.5], ["Al", "4e", 0, 0, 0.2506]], "relaxed_in": "r²SCAN", "before_relaxation": {"source": "a calculated one from the Alexandria database", "space_group": "I4/mmm", "cell": {"a": 4.565, "c": 12.943}, "sites": [["Mg", "2a", 0, 0, 0], ["Au", "8g", 0, 0.5, 0.1287], ["Al", "2b", 0, 0, 0.5], ["Al", "4e", 0, 0, 0.2495]]}}, "notes_on_the_results": {"notes": ["No lower state came from starting with parallel spins."]}, "run_times": {"relaxation_and_ground_state": ["The learned potential PET-MAD, first guess at the structure, which DFT may not use (8 atoms): 15 s on 4 vCPUs (AMD EPYC).", "Our DFT code, r²SCAN single point, 5 runs (8 atoms): from 5 s (243 k-points, light settings) to 11 s (800 k-points) on 4 vCPUs (AMD EPYC), summing to 38 s.", "Our DFT code, r²SCAN relaxation (8 atoms, 288 k-points, 6 steps): 13 s on 4 vCPUs (AMD EPYC).", "Our DFT code, r²SCAN relaxation (8 atoms, 800 k-points, 6 steps): 8 s on 16 vCPUs (AMD EPYC).", "Our DFT code, r²SCAN single point with band energies (8 atoms, 400 k-points, bands at 172 k-points): 23 s on 4 vCPUs (Intel Xeon).", "Our DFT code, r²SCAN single point with density of states (8 atoms, 147 k-points, 1,176-point k-mesh for the density of states): 43 s on 4 vCPUs (AMD EPYC).", "Our DFT code, r²SCAN+SOC single point with density of states (8 atoms, 147 k-points, 1,176-point k-mesh for the density of states): 14 s on 16 vCPUs (AMD EPYC).", "Together these used 15 vCPU-minutes."]}}